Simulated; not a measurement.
{"formula": "BaNiCuSi", "space_group": "P-3m1", "property": "orbital make-up of the electronic states", "method": {"name": "r²SCAN, with Löwdin's projections of the states", "program": "our DFT code", "known_error": "In our tests on 61 crystals, our DFT code and VASP agreed within 0.05 eV on a centre and 1 point on a share nine times in ten, but another choice of orbitals often changes a share by 10 to 60% of itself, and typically moves a centre by 0.1 eV, or by 0.3 for an early metal's d and 0.7 for a metal's p."}, "notes": ["Our DFT code projects the states on free atoms' orbitals, made orthogonal by Löwdin's method, and our own script averages over energy, so counts and shares are approximate.", "A shell's centre is the mean energy of the middle 80% of its filled states, over all its element's atoms, and its marks are the means around their 10% and 90% points. Its count includes its share of the bonds, so a formally empty shell has one too.", "Energies are from the Fermi level, and states are counted down to −12 eV, or −17 for Ba 5p and Si 3p. A shell may have gaps between its marks, so its centre is a mean and needn't be a level. Weight in a distant band can pull a mark far out, and the centre too.", "Densities of states are of both spins, and are converged to about 5%, except beside narrow peaks and in dips. Those at the Fermi level are averaged over about 0.1 eV, so beside a steep edge they take in its tail.", "The rest of the states lies in shells that aren't named, such as most elements' outer s, or in no orbital, as between the atoms. Most metals' empty p shells aren't projected on, so their neighbours' counts and shares take in part of that weight.", "The empty d shell of Ba is projected on for the shares, and not for the counts.", "The d shell of Ba is wide enough to take in part of the neighbours' states, so its weight at the Fermi level can be too high.", "These states are calculated without spin–orbit coupling, which would split Ba 5p."], "values": {"filled_shells": {"Ba 5p": {"electrons_per_atom": 6.0, "centre_eV": -14.0, "lower_mark_eV": -14.4, "upper_mark_eV": -13.6}, "Ni 3d": {"electrons_per_atom": 9.0, "centre_eV": -1.83, "lower_mark_eV": -3.4, "upper_mark_eV": -0.8}, "Cu 3d": {"electrons_per_atom": 9.8, "centre_eV": -3.55, "lower_mark_eV": -4.8, "upper_mark_eV": -2.5}, "Si 3p": {"electrons_per_atom": 3.7, "centre_eV": -3.12, "lower_mark_eV": -5.7, "upper_mark_eV": -0.6}}, "states_at_the_fermi_level_per_eV_per_atom": 0.39, "mean_states_per_eV_per_atom_in_ranges_from_the_fermi_level": {"−1.5 to 0 eV": 0.88, "−0.3 to 0 eV": 0.52, "0 to 0.3 eV": 0.42, "0 to 1.5 eV": 0.57}, "shares_at_the_fermi_level_percent": {"Ni 3d": 34, "Ba 5d": 27, "Si 3p": 18, "Cu 3d": 4, "the rest": 17}, "states_at_the_fermi_level_per_eV_per_atom_of_its_element": {"Ba 5d": 0.42, "Ni 3d": 0.53, "Cu 3d": 0.063, "Si 3p": 0.28}}, "structure": {"cell": {"a": 4.097, "c": 11.258}, "sites": [["Ba", "2d", "1/3", "2/3", 0.2424], ["Ni", "2d", "1/3", "2/3", 0.9692], ["Cu", "2d", "1/3", "2/3", 0.5283], ["Si", "1a", 0, 0, 0], ["Si", "1b", 0, 0, 0.5]], "relaxed_in": "r²SCAN", "starting_structure": "a calculated one from the Open Quantum Materials Database"}, "ground_state": {"method": "r²SCAN", "program": "our DFT code", "energy_above_hull_meV_per_atom": 36, "magnetic_order": "none"}, "notes_on_the_results": {"notes": ["Within 1.5 eV of the Fermi level the density of states, per eV and atom and averaged over about 0.1 eV, is highest (1.69) at −1.00 eV. It stays above half of that from −2.73 to −0.83 eV, which reaches beyond those 1.5 eV. Within 1.5 eV of the Fermi level it is lowest (0.39) at the Fermi level."]}, "run_times": {"this_property": ["Our DFT code, r²SCAN single point with density of states, 2 runs (8 atoms, 400 k-points, 2,166-point k-mesh for the density of states): 13 to 23 s each on 16 vCPUs.", "Of these, the runs added for the analysis of the shells (methods run: r²SCAN) used 3.5 vCPU-minutes.", "Of these, the runs added for the analysis of the Fermi level (methods run: r²SCAN) used 6.1 vCPU-minutes.", "A calculation may also rest on runs that weren't added for it."]}}